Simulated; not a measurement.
{"formula": "Sr2ZnPtO6", "space_group": "C2/m", "property": "orbital make-up of the electronic states", "method": {"name": "r²SCAN, with Löwdin's projections of the states", "program": "our DFT code", "known_error": "In our tests on 61 crystals, our DFT code and VASP agreed within 0.05 eV on a centre and 1 point on a share nine times in ten, but another choice of orbitals often changes a share by 10 to 60% of itself, and typically moves a centre by 0.1 eV, or by 0.3 for an early metal's d and 0.7 for a metal's p."}, "notes": ["Our DFT code projects the states on free atoms' orbitals, made orthogonal by Löwdin's method, and our own script averages over energy, so counts and shares are approximate.", "A shell's centre is the mean energy of the middle 80% of its filled states, over all its element's atoms, and its marks are the means around their 10% and 90% points. Its count includes its share of the bonds, so a formally empty shell has one too.", "What a shell has below the lowest energy that is counted, as in the 2s bands of N, O and F, is left out, so its count can be short.", "In our tests against measurement (in arXiv:1505.05245 and arXiv:2007.11150), r²SCAN put the d states of Zn and Cd 1.6 to 3.2 eV too high.", "Energies are from the Fermi level, and states are counted down to −12 eV, or −17 for Zn 3d. A shell may have gaps between its marks, so its centre is a mean and needn't be a level. Weight in a distant band can pull a mark far out, and the centre too.", "Densities of states are of both spins, and are converged to about 5%, except beside narrow peaks and in dips. Those at the Fermi level are averaged over about 0.1 eV, so beside a steep edge they take in its tail.", "The rest of the states lies in shells that aren't named, such as most elements' outer s, or in no orbital, as between the atoms. Most metals' empty p shells aren't projected on, so their neighbours' counts and shares take in part of that weight.", "The empty d shell of Sr is projected on for the shares, and not for the counts.", "The d shell of Sr is wide enough to take in part of the neighbours' states, so its weight at the Fermi level can be too high.", "These states are calculated without spin–orbit coupling, which would split Pt 5d.", "The remaining notes are on the crystal's structure and ground state.", "Without a U, r²SCAN can turn an insulating oxide or halide with moments into a metal.", "The magnetic orders were compared without spin–orbit coupling, which is strong on Pt, and can change which is lowest.", "r²SCAN can give a metal moments that are too large, or that the real one lacks, and can choose the wrong order."], "caution": "The crystal's structure or ground state is in some doubt; see the notes after the results.", "values": {"filled_shells": {"Zn 3d": {"electrons_per_atom": 9.9, "centre_eV": -4.87, "lower_mark_eV": -6.1, "upper_mark_eV": -2.5}, "Pt 5d": {"electrons_per_atom": 7.1, "centre_eV": -5.19, "lower_mark_eV": -7.0, "upper_mark_eV": -0.6}, "O 2p": {"electrons_per_atom": 5.1, "centre_eV": -2.58, "lower_mark_eV": -6.2, "upper_mark_eV": -0.7}}, "states_at_the_fermi_level_per_eV_per_atom": 0.37, "mean_states_per_eV_per_atom_in_ranges_from_the_fermi_level": {"−1.5 to 0 eV": 0.83, "−0.3 to 0 eV": 0.41, "0 to 0.3 eV": 0.41, "0 to 1.5 eV": 0.13}, "shares_at_the_fermi_level_percent": {"O 2p": 59, "Pt 5d": 32, "Sr 4d": 4, "Zn 3d": 1, "the rest": 4}, "states_at_the_fermi_level_per_eV_per_atom_of_its_element": {"Sr 4d": 0.065, "Zn 3d": 0.041, "Pt 5d": 1.19, "O 2p": 0.36}}, "structure": {"cell": {"a": 9.667, "b": 5.567, "c": 5.678, "beta": 125.69}, "sites": [["Sr", "4i", 0.2502, 0, 0.7473], ["Zn", "2a", 0, 0, 0], ["Pt", "2d", 0, 0.5, 0.5], ["O", "4i", 0.256, 0, 0.1929], ["O", "8j", 0.0338, 0.2547, 0.2919]], "relaxed_in": "r²SCAN", "starting_structure": "a calculated one from the Open Quantum Materials Database"}, "ground_state": {"method": "r²SCAN", "program": "our DFT code", "energy_above_hull_meV_per_atom": 34, "magnetic_order": "ferromagnetic"}, "notes_on_the_results": {"notes": ["Within 1.5 eV of the Fermi level the density of states, per eV and atom and averaged over about 0.1 eV, is highest (1.10) at −1.30 eV. It stays above half of that from −2.93 to −0.43 eV, which reaches beyond those 1.5 eV. Within 1.5 eV of the Fermi level it is lowest (0.000) at +1.35 eV.", "The remaining notes are on the crystal's structure and ground state.", "The crystal's relaxation began in space group P-1 with 10 atoms in the primitive cell, and ended within 0.03 Å of the higher symmetry of space group C2/m.", "Spin–orbit coupling takes the ground state's density of states at the Fermi level from 0.37 to 0.26 per eV per atom.", "By the formula's charges, its Pt has four 5d electrons, and in an octahedron spin–orbit coupling usually leaves such an ion with no moment (J = 0). So the real crystal may well have no moments on Pt, and no order of them. In our tests K₂OsBr₆ and Ba₂YIrO₆ kept their moments even with the coupling, though both are really non-magnetic (Warzanowski et al., doi:10.1103/PhysRevB.108.125120, 2023; and Hammerath et al., arXiv:1707.06027, 2017)."]}, "run_times": {"this_property": ["Our DFT code, r²SCAN single point with density of states, 2 runs (10 atoms, 576 k-points, 3,332-point k-mesh for the density of states, spin-polarised): 2.1 to 2.5 min each on 16 vCPUs (AMD EPYC).", "Of these, the runs added for the analysis of the shells (methods run: r²SCAN) used 39 vCPU-minutes.", "Of these, the runs added for the analysis of the Fermi level (methods run: r²SCAN) used 33 vCPU-minutes.", "A calculation may also rest on runs that weren't added for it."]}}